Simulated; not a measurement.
{"formula": "La2Hf2O7", "space_group": "Fd-3m", "property": "relaxed structure and ground state", "method": {"name": "LAK", "program": "VASP 6.6.1", "in_general": "The crystal is relaxed with density functional theory in VASP, a plane-wave PAW code, using LAK, a meta-GGA functional, with spin. DFT starts from a learned potential's guess (PET-MAD or PET-OMat) where that lies near the starting structure, and from the starting structure too where the guess goes far. A few collinear magnetic orders are tried wherever a moment survives, and the relaxation keeps the starting symmetry unless such an order lowers it. All this is at 0 K, for perfectly ordered crystals, without zero-point energy, spin–orbit coupling, a Hubbard U or long-range dispersion forces. VASP gives the energies, forces and stresses, and our own optimiser moves the atoms and the cell, with the stress corrected for the finite cutoff."}, "structure": {"origin_choice": 2, "cell": {"a": 10.857}, "sites": [["La", "16c", 0, 0, 0], ["Hf", "16d", 0.5, 0.5, 0.5], ["O", "8a", 0.125, 0.125, 0.125], ["O", "48f", 0.4209, 0.125, 0.125]], "relaxed_in": "LAK", "starting_structure": "a calculated one from the Materials Project", "before_relaxation": {"space_group": "Fd-3m", "origin_choice": 2, "cell": {"a": 10.739}, "sites": [["La", "16c", 0, 0, 0], ["Hf", "16d", 0.5, 0.5, 0.5], ["O", "8a", 0.125, 0.125, 0.125], ["O", "48f", 0.4205, 0.125, 0.125]]}}, "values": {"volume_Å3_per_atom": 14.54, "density_g_per_cm3": 7.75, "formation_energy_eV_per_atom": -3.884, "band_gap_eV": 4.88, "least_direct_gap_eV": 4.91, "magnetic_order": "none"}, "notes_on_the_results": {"notes": ["Relaxed La₂Hf₂O₇: space group Fd-3m, 22 atoms in the primitive cell, 14.54 Å³ per atom, 7.75 g/cm³", "Neighbours: La has 8 O (2 at 2.35 and 6 at 2.67 Å, the nearest two 180° apart). Hf has 6 O at 2.10 Å [HfO₆ octahedron, angles 84 to 96°]. O1 has 4 La at 2.35 Å. O2 has 2 Hf at 2.10 Å (132° apart) and 2 La at 2.67 Å. The shortest La–La distance is 3.84 Å, La–Hf 3.84 Å and Hf–Hf 3.84 Å.", "Formation energy: −3.884 eV per atom, from double hcp La (space group P6_3/mmc, antiferromagnetic in LAK, unlike the real metal), hcp Hf (space group P6_3/mmc) and O₂ molecules.", "Magnetism: no moments survive from a start with parallel spins.", "Band gap (LAK): 4.88 eV, indirect, from Γ to a point near k = (0.89, 0, 0). The least direct gap is 4.91 eV, at a point near k = (0.89, 0, 0). Here k is in the reciprocal axes of the conventional cell."]}, "run_times": {"this_calculation": ["The learned potential PET-MAD, first guess at the structure, which DFT may not use (22 atoms): 8 s on 4 vCPUs (AMD EPYC).", "VASP, LAK single point, 2 runs (22 atoms): 5.3 min (16 k-points, spin-polarised, light settings) and 10 min (4×4×4 k-mesh) on 4 vCPUs (AMD EPYC).", "The learned potential PET-OMat, finite-difference Hessian to precondition DFT's relaxation (22 atoms): 11 s on 4 vCPUs (AMD EPYC).", "VASP, LAK relaxation (22 atoms, 16 k-points, 3 steps): 22 min on 4 vCPUs (AMD EPYC).", "VASP, LAK single point with band energies (22 atoms, 3×3×3 k-mesh, bands at 64 k-points): 24 min on 4 vCPUs (AMD EPYC).", "Together these used 4.2 vCPU-hours."]}}